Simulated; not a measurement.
{"formula": "Ta5VW2", "space_group": "I4/mmm", "property": "plasma frequency and Fermi velocity", "method": {"name": "r²SCAN", "program": "The DFT code and BoltzTraP2 26.3.1", "known_error": "In our tests on 28 metals, its plasma frequencies missed the measured ones by 13% in the median and were mostly too high, most of all in the magnets Fe and FeSn, at 1.7 and 2.6 times the measured."}, "notes": ["The sums over the Fermi surface are at 300 K, without spin–orbit coupling. The plasma frequency is Drude's, unscreened. All electrons are taken to have one mean free path λ, which isn't calculated. Correlations that make electrons heavier are left out.", "These are the figures of the magnetic order that is given, and can change much with that order.", "The remaining notes are on the crystal's structure and ground state.", "r²SCAN can give a metal moments that are too large, or that the real one lacks, and can choose the wrong order."], "caution": "Some of these results are doubtful; see the notes after them.", "values": {"plasma_frequency_eV": 4.5, "rms_fermi_velocity_1e5_m_per_s": 3.71, "resistivity_times_mean_free_path_1e-16_ohm_m2": 10.1, "lowest_plasma_frequency_eV": 4.48, "highest_plasma_frequency_eV": 4.52, "resistivity_times_mean_free_path_along_best_axis_1e-16_ohm_m2": 9.91, "resistivity_times_mean_free_path_along_worst_axis_1e-16_ohm_m2": 10.3}, "structure": {"cell": {"a": 4.578, "c": 12.977}, "sites": [["Ta", "2a", 0, 0, 0], ["Ta", "8g", 0, 0.5, 0.1274], ["V", "2b", 0, 0, 0.5], ["W", "4e", 0, 0, 0.2498]], "relaxed_in": "r²SCAN", "starting_structure": "a calculated one from the Alexandria database"}, "ground_state": {"method": "r²SCAN", "program": "dft", "energy_above_hull_meV_per_atom": 62, "magnetic_order": "antiferromagnetic"}, "notes_on_the_results": {"notes": ["The plasma frequency is 4.52 eV in the ab plane and 4.48 along c, with a root mean square of 4.50. On their own k-mesh, these sums have 0.96 states per eV and atom at the Fermi level.", "The resistivity times λ is 9.91 × 10⁻¹⁶ Ω m² in the ab plane and 10.3 along c, with a harmonic mean of 10.1.", "A check of the slopes at some points suggests that the interpolation makes the plasma frequency about 5% too low.", "The remaining notes are on the crystal's structure and ground state.", "In its magnetic order, a distortion strains the crystal by up to 0.4%, which is averaged out in the structure that is given."]}, "run_times": {"this_property": ["r²SCAN single point with band energies, 57 runs (16 atoms, 400 k-points, spin-polarised): from 59 s (bands at 422 k-points) to 2.4 min (bands at 465 k-points) on 16 vCPUs (AMD EPYC), summing to 90 min.", "BoltzTraP2, band interpolation and Boltzmann transport, 4 runs (16 atoms): from 7 s (24 bands, 86 irreducible k-points) to 22 s (26 bands, 1,690 irreducible k-points) on 4 vCPUs (AMD EPYC), summing to 46 s.", "BoltzTraP2, band interpolation and Boltzmann transport, 2 runs (16 atoms, 26 bands): 60 s (4,606 irreducible k-points) and 16 min (15,806 irreducible k-points) on 32 vCPUs.", "Together these used 33 vCPU-hours."]}}